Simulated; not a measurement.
{"formula": "Mn(SO4)(OH)·2H2O", "space_group": "P2_1/c", "property": "Bader charges", "method": {"name": "r²SCAN+U+rVV10 (U = 1.7 eV on Mn), with Bader's analysis of the density", "program": "our DFT code", "known_error": "In our tests on over 100 crystals, our DFT code's and VASP's mean charges of an element differed by 0.01 e in the median, and by about 0.3 e at most, in perchlorates, where our DFT code's match a calculation with all the electrons."}, "notes": ["Sites are numbered by element in the order of the structure's list, and are given only where an element's atoms differ by 0.05 e or more.", "A Bader charge is not an oxidation state: in a salt it's usually smaller, and in an alloy it also counts how the atoms share the space.", "Our own script averages the atoms' charges, and gives any maximum of the density on a bond between two like atoms of a non-metal or metalloid to those atoms.", "The remaining notes are on the crystal's structure and ground state.", "In our tests on oxides, the gap in r²SCAN with a U missed measured ones by 0.5 eV on average, and was about as often too wide as too narrow.", "r²SCAN+U+rVV10 can choose the wrong magnetic order, or give one to a crystal that really has none."], "caution": "The crystal's structure or ground state is in some doubt; see the notes after the results.", "structure": {"cell": {"a": 7.131, "b": 7.17, "c": 11.356, "beta": 119.28}, "sites": [["Mn", "2a", 0, 0, 0], ["Mn", "2c", 0, 0, 0.5], ["H", "4e", -0.0034, 0.0105, 0.2237], ["H", "4e", 0.2884, 0.1243, 0.7789], ["H", "4e", 0.2619, 0.7489, 0.0399], ["H", "4e", 0.2851, 0.5922, 0.2626], ["H", "4e", 0.2363, 0.5393, 0.7587], ["S", "4e", 0.3994, 0.2338, 0.5213], ["O", "4e", 0.1134, 0.7504, 0.0257], ["O", "4e", 0.1067, 0.0322, 0.1959], ["O", "4e", 0.1948, 0.02, 0.7266], ["O", "4e", 0.2368, 0.0778, 0.4774], ["O", "4e", 0.293, 0.0894, 0.0203], ["O", "4e", 0.4252, 0.6993, 0.841], ["O", "4e", 0.4728, 0.2613, 0.9215]], "relaxed_in": "r²SCAN+U+rVV10 (U = 1.7 eV on Mn)", "starting_structure": "a calculated one from the Materials Project"}, "values": {"mean_charges_e": {"Mn": 1.95, "H": 0.65, "S": 4.1, "O": -1.33}, "charges_of_unlike_sites_e": {"O1": -1.21, "O2": -1.24, "O3": -1.27, "O4": -1.36, "O5": -1.43, "O6": -1.41, "O7": -1.4}, "mean_basin_volumes_Å3": {"Mn": 7.9, "H": 1.6, "S": 3.4, "O": 15.3}}, "ground_state": {"method": "r²SCAN+U+rVV10", "program": "our DFT code", "energy_above_hull_meV_per_atom": 0, "magnetic_order": "ferromagnetic", "kind_of_order_is_decided_in_this_method": false}, "notes_on_the_results": {"notes": ["The remaining notes are on the crystal's structure and ground state.", "The magnetic order is undecided, since the lowest states are too close to rank with confidence.", "The gap depends on the order: in r²SCAN+U+rVV10 and on the same k-points, another state, with opposed spins and no net moment, has a gap that is 0.11 eV wider."]}, "run_times": {"this_property": ["Our DFT code, r²SCAN+U+rVV10 single point with Bader charges (56 atoms, 96 k-points, spin-polarised): 2.2 min on 16 vCPUs (AMD EPYC)."]}}